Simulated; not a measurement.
{"formula": "Zr3CrMn8", "space_group": "P1", "property": "orbital make-up of the electronic states", "method": {"name": "r²SCAN, with Löwdin's projections of the states", "program": "our DFT code", "known_error": "In our tests on 61 crystals, our DFT code and VASP agreed within 0.05 eV on a centre and 1 point on a share nine times in ten, but another choice of orbitals often changes a share by 10 to 60% of itself, and typically moves a centre by 0.1 eV, or by 0.3 for an early metal's d and 0.7 for a metal's p."}, "notes": ["Our DFT code projects the states on free atoms' orbitals, made orthogonal by Löwdin's method, and our own script averages over energy, so counts and shares are approximate.", "A shell's centre is the mean energy of the middle 80% of its filled states, over all its element's atoms, and its marks are the means around their 10% and 90% points. Its count includes its share of the bonds, so a formally empty shell has one too.", "Energies are from the Fermi level, and states are counted down to −12 eV, or −17 for Zr 4d and Cr 3d. A shell may have gaps between its marks, so its centre is a mean and needn't be a level. Weight in a distant band can pull a mark far out, and the centre too.", "Densities of states are of both spins, and are converged to about 5%, except beside narrow peaks and in dips. Those at the Fermi level are averaged over about 0.1 eV, so beside a steep edge they take in its tail.", "The rest of the states lies in shells that aren't named, such as most elements' outer s, or in no orbital, as between the atoms. Most metals' empty p shells aren't projected on, so their neighbours' counts and shares take in part of that weight.", "The remaining notes are on the crystal's structure and ground state.", "r²SCAN puts the magnetic metals Cr, Fe and Co too low in energy beside many of their compounds, so one that has been made can seem unstable, most of all where that element is among its competing phases.", "r²SCAN can give a metal moments that are too large, or that the real one lacks, and can choose the wrong order.", "r²SCAN's large moments on Mn made several metals' volumes over 5% too large in our tests."], "caution": "The crystal's structure or ground state is in some doubt; see the notes after the results.", "values": {"filled_shells": {"Zr 4d": {"electrons_per_atom": 3.3, "centre_eV": -1.83, "lower_mark_eV": -4.1, "upper_mark_eV": -0.4}, "Cr 3d": {"electrons_per_atom": 4.9, "centre_eV": -1.87, "lower_mark_eV": -3.5, "upper_mark_eV": -0.7}, "Mn 3d": {"electrons_per_atom": 5.6, "centre_eV": -2.9, "lower_mark_eV": -4.1, "upper_mark_eV": -0.9}}, "states_at_the_fermi_level_per_eV_per_atom": 0.68, "mean_states_per_eV_per_atom_in_ranges_from_the_fermi_level": {"−1.5 to 0 eV": 0.94, "−0.3 to 0 eV": 0.78, "0 to 0.3 eV": 0.78, "0 to 1.5 eV": 1.13}, "shares_at_the_fermi_level_percent": {"Mn 3d": 50, "Zr 4d": 25, "Cr 3d": 6, "the rest": 19}, "states_at_the_fermi_level_per_eV_per_atom_of_its_element": {"Zr 4d": 0.68, "Cr 3d": 0.49, "Mn 3d": 0.51}}, "structure": {"cell": {"a": 5.105, "b": 5.184, "c": 8.918, "alpha": 73.41, "beta": 73.48, "gamma": 60.54}, "sites": [["Zr", "1a", 0, 0, 0], ["Zr", "1a", 0.1316, 0.1234, 0.6238], ["Zr", "1a", 0.6216, 0.6283, 0.1356], ["Cr", "1a", 0.5038, 0.496, 0.507], ["Mn", "1a", 0.0707, 0.5764, 0.3211], ["Mn", "1a", 0.0805, 0.0787, 0.3164], ["Mn", "1a", 0.0928, 0.5472, 0.8144], ["Mn", "1a", 0.3106, 0.3163, 0.066], ["Mn", "1a", 0.577, 0.0791, 0.3233], ["Mn", "1a", 0.5807, 0.054, 0.8121], ["Mn", "1a", 0.5884, 0.5541, 0.8066], ["Mn", "1a", 0.8218, 0.8121, 0.565]], "relaxed_in": "r²SCAN", "starting_structure": "a calculated one from the Alexandria database"}, "ground_state": {"method": "r²SCAN", "program": "our DFT code", "energy_above_hull_meV_per_atom": 81, "magnetic_order": "ferrimagnetic", "kind_of_order_is_decided_in_this_method": false}, "notes_on_the_results": {"notes": ["Within 1.5 eV of the Fermi level the density of states, per eV and atom and averaged over about 0.1 eV, is highest (1.36) at +0.80 eV. Within 1.5 eV of the Fermi level it is lowest (0.68) at the Fermi level.", "The remaining notes are on the crystal's structure and ground state.", "The crystal's relaxation began in space group R3m with 12 atoms in the primitive cell, and didn't keep that symmetry.", "The magnetic order is undecided, since the lowest states are too close to rank with confidence.", "Against the structure on which the magnetic orders were first compared, the lowest one's relaxation strains the crystal by up to 2.2% and shifts atoms by up to 0.12 Å."]}, "run_times": {"this_property": ["Our DFT code, r²SCAN single point with density of states (12 atoms, 320 k-points, 1,800-point k-mesh for the density of states, spin-polarised): 17 min on 16 vCPUs (Intel Xeon)."]}}